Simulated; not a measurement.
{"formula": "Mg5In6", "space_group": "P-1", "property": "relaxed structure and formation energy", "method": {"name": "r²SCAN", "program": "dft", "known_error": "On alloys and other crystals with few anions or none in our tests, it missed measured formation enthalpies by 0.05 eV per atom and volumes by 1.5% on average. Its competing phases and elements may have used any of our builds. Put on one zero, their energies agreed within 0.13 meV per atom in nine of ten, but about one magnetic run in fifty ended in another state."}, "notes": ["A learned potential took the relaxation's first steps, and DFT finished it. No distortion of lower symmetry was looked for, except any that an order of spins or orbitals brings, so the crystal may be unstable against one.", "The hull is built from a list of measured and predicted phases of these elements, in the same method. Most of those were relaxed by a learned potential and then loosely by DFT, which in a few left the potential's cell as it was.", "The states at the Fermi level are averaged over about 0.1 eV.", "A label such as Mg1 counts that element's sites, in the structure's order.", "The crystal's structure is within 0.1 Å of space group C2/m.", "The formation energy is relative to hcp Mg and tetragonal In.", "Our list of phases has no other structure of this formula, so none was compared."], "values": {"formation_energy_eV_per_atom": -0.106, "energy_above_hull_meV_per_atom": 22, "cohesive_energy_eV_per_atom": 2.19, "band_gap_eV": 0.0, "states_at_fermi_level_per_eV_per_atom": 0.38, "unenhanced_sommerfeld_coefficient_mJ_per_K2_per_mol_of_atoms": 0.9, "density_g_per_cm3": 5.11, "volume_Å3_per_atom": 23.94, "magnetic_order": "none", "dimensions_of_bonding": 3, "is_polar": false, "nearest_neighbours_Å": {"Mg–In": 3.07}, "neighbours": {"Mg1": "8 In (2 at 3.11, 2 at 3.12 and 4 at 3.16 Å) and 2 Mg at 3.16 Å", "Mg2": "8 In at 3.07 to 3.19 Å and 3 Mg (2 at 3.18 and 1 at 3.24 Å)", "Mg3": "8 In (2 at 3.13, 4 at 3.14 and 2 at 3.16 Å) and 4 Mg (1 at 3.16, 2 at 3.18 and 1 at 3.24 Å) [cuboctahedron]", "In1": "7 Mg at 3.08 to 3.19 Å and 4 In (1 at 3.12, 1 at 3.13 and 2 at 3.22 Å)", "In2": "7 Mg at 3.08 to 3.19 Å and 4 In (2 at 3.13 and 2 at 3.22 Å)", "In3": "6 Mg at 3.07 to 3.16 Å and 4 In at 3.11 to 3.24 Å"}, "lowest_mixture_of_other_formulas": [{"formula": "Mg3In4", "space_group": "Cmmm", "share_of_atoms": 0.636, "formation_energy_eV_per_atom": -0.123, "structure_is_by_analogy": true}, {"formula": "MgIn", "space_group": "P4/mmm", "share_of_atoms": 0.364, "formation_energy_eV_per_atom": -0.136, "structure_is_from": "the Materials Project"}], "energy_above_that_mixture_meV_per_atom": 22}, "structure": {"cell": {"a": 5.42, "b": 6.35, "c": 8.278, "alpha": 112.37, "beta": 91.09, "gamma": 89.9}, "sites": [["Mg", "1a", 0, 0, 0], ["Mg", "2i", 0.3213, 0.3369, 0.674], ["Mg", "2i", 0.3337, 0.8331, 0.6667], ["In", "2i", 0.1681, 0.4184, 0.3291], ["In", "2i", 0.1685, 0.9113, 0.3294], ["In", "2i", 0.5005, 0.745, 1]], "relaxed_in": "r²SCAN", "before_relaxation": {"source": "a calculated one from the Alexandria database", "space_group": "P-1", "cell": {"a": 5.48, "b": 6.444, "c": 8.283, "alpha": 111.97, "beta": 90.09, "gamma": 90.56}, "sites": [["Mg", "1a", 0, 0, 0], ["Mg", "2i", 0.3199, 0.3357, 0.6735], ["Mg", "2i", 0.3343, 0.832, 0.6665], ["In", "2i", 0.1658, 0.4187, 0.328], ["In", "2i", 0.1679, 0.9138, 0.3309], ["In", "2i", 0.4979, 0.7441, 0.9996]]}}, "notes_on_the_results": {"notes": ["The relaxed crystal is itself among the listed phases, one from Alexandria.", "No moments survive from a start with parallel spins."]}, "run_times": {"relaxation_and_ground_state": ["The learned potential PET-MAD, first guess at the structure, which DFT may not use (11 atoms): 16 s on 4 vCPUs (AMD EPYC).", "r²SCAN single point (11 atoms, 36 k-points, spin-polarised): 20 s on 4 vCPUs (AMD EPYC).", "r²SCAN single point, 2 runs (11 atoms, 144 k-points, light settings): 10 s and 14 s (spin-polarised) on 16 vCPUs (AMD EPYC).", "r²SCAN relaxation, 2 runs (11 atoms): 23 s (350 k-points, 5 steps) and 26 s (160 k-points, 8 steps) on 16 vCPUs (AMD EPYC).", "r²SCAN single point with band energies (11 atoms, 192 k-points, bands at 427 k-points): 23 s on 16 vCPUs (AMD EPYC).", "Together these used 28 vCPU-minutes."]}}